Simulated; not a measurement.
{"formula": "Cs6AgBr5", "space_group": "C2/m", "property": "relaxed structure and formation energy", "method": {"name": "r²SCAN+rVV10", "program": "dft"}, "notes": ["A learned potential took the relaxation's first steps, and DFT finished it. No distortion of lower symmetry was looked for, except any that an order of spins or orbitals brings, so the crystal may be unstable against one.", "The hull is built from a list of measured and predicted phases of these elements, in the same method. Most of those were relaxed by a learned potential and then loosely by DFT, which in a few left the potential's cell as it was.", "In our tests the cohesive energies of 22 transition metals missed by 0.4 eV per atom on average, and a compound carries its elements' errors in proportion.", "A label such as Cs1 counts that element's sites, in the structure's order.", "The formation energy is relative to bcc Cs, fcc Ag and solid Br₂.", "Our list of phases has no other structure of this formula, so none was compared.", "r²SCAN+rVV10 puts Cu's and Ag's filled d levels too high, so such a compound's gap is typically 1 to 2 eV too narrow, and can close."], "values": {"formation_energy_eV_per_atom": -1.639, "energy_above_hull_meV_per_atom": 78, "cohesive_energy_eV_per_atom": 2.91, "band_gap_eV": 2.81, "gap_is_direct": false, "least_direct_gap_eV": 2.83, "density_g_per_cm3": 3.78, "volume_Å3_per_atom": 47.79, "magnetic_order": "none", "dimensions_of_bonding": 3, "is_polar": false, "nearest_neighbours_Å": {"Cs–Br": 3.58, "Cs–Ag": 3.68}, "neighbours": {"Cs1": "5 Br (1 at 3.58 and 4 at 3.62 Å) and 1 Ag at 3.68 Å", "Cs2": "5 Br at 3.59 to 3.64 Å and 1 Ag at 3.69 Å", "Ag": "6 Cs (2 at 3.68 and 4 at 3.69 Å) [octahedron]", "Br1": "6 Cs (2 at 3.58 and 4 at 3.63 Å)", "Br2": "6 Cs at 3.62 Å", "Br3": "6 Cs (2 at 3.59, 2 at 3.62 and 2 at 3.64 Å)"}, "lowest_mixture_of_other_formulas": [{"formula": "CsBr", "space_group": "Pm-3m", "share_of_atoms": 0.833, "formation_energy_eV_per_atom": -2.06, "structure_is_from": "the Materials Project"}, {"formula": "Ag", "share_of_atoms": 0.083}, {"formula": "Cs", "share_of_atoms": 0.083}], "energy_above_that_mixture_meV_per_atom": 78}, "structure": {"cell": {"a": 8.889, "b": 15.398, "c": 8.888, "beta": 109.47}, "sites": [["Cs", "4i", 0.2551, 0, 0.7477], ["Cs", "8j", 0.2459, 0.3304, 0.7467], ["Ag", "2a", 0, 0, 0], ["Br", "2d", 0, 0.5, 0.5], ["Br", "4g", 0, 0.3329, 0], ["Br", "4h", 0, 0.1646, 0.5]], "relaxed_in": "r²SCAN+rVV10", "before_relaxation": {"source": "a calculated one from the Alexandria database", "space_group": "C2/m", "cell": {"a": 9.108, "b": 15.783, "c": 9.121, "beta": 109.47}, "sites": [["Cs", "4i", 0.256, 0, 0.7457], ["Cs", "8j", 0.2454, 0.3295, 0.7465], ["Ag", "2a", 0, 0, 0], ["Br", "2d", 0, 0.5, 0.5], ["Br", "4g", 0, 0.333, 0], ["Br", "4h", 0, 0.1653, 0.5]]}}, "notes_on_the_results": {"notes": ["The relaxed crystal is itself among the listed phases, one from Alexandria.", "No moments survive from a start with parallel spins.", "The band gap is indirect, from a point near k = (0.39, 0.94, −0.16) to the zone-boundary point k = (0, 0, 0.5). The least direct gap lies at the zone-boundary point k = (0, 0, 0.5). Here k is in the reciprocal axes of the conventional cell."], "on_the_method": {"known_error": "On compounds with a large volume per atom in our tests, it missed measured formation enthalpies by 0.06 eV per atom and volumes by 1.7% on average. Its competing phases and elements may have used any of our builds. Put on one zero, their energies agreed within 0.13 meV per atom in nine of ten, but about one magnetic run in fifty ended in another state."}}, "run_times": {"relaxation_and_ground_state": ["The learned potential PET-MAD, first guess at the structure, which DFT may not use (12 atoms): 13 s on 4 vCPUs (AMD EPYC).", "r²SCAN+rVV10 single point (12 atoms, 3×3×3 k-mesh, spin-polarised): 5 s on 16 vCPUs (AMD EPYC).", "r²SCAN+rVV10 relaxation, 2 runs (12 atoms): 7 s (80 k-points, 2 steps) and 18 s (3×3×3 k-mesh, 6 steps) on 16 vCPUs.", "r²SCAN+rVV10 single point with band energies, 3 runs (12 atoms, 3×3×3 k-mesh): from 11 s (bands at 15 k-points) to 18 s (bands at 54 k-points) on 16 vCPUs (Intel Xeon), summing to 43 s.", "Together these used 20 vCPU-minutes."]}}